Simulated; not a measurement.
{"formula": "KTb(C2O4)(SO4)·H2O", "space_group": "P2_1/c", "property": "Bader charges", "method": {"name": "r²SCAN+rVV10, with Bader's analysis of the density", "program": "our DFT code", "known_error": "In our tests on ten compounds of lanthanides with 4f in the core, our DFT code's charge on the lanthanide was 0.03 to 0.08 e higher than VASP's, and no other element's differed by more."}, "notes": ["Sites are numbered by element in the order of the structure's list, and are given only where an element's atoms differ by 0.05 e or more.", "A Bader charge is not an oxidation state: in a salt it's usually smaller, and in an alloy it also counts how the atoms share the space.", "Our own script averages the atoms' charges, and gives any maximum of the density on a bond between two like atoms of a non-metal or metalloid to those atoms.", "The remaining notes are on the crystal's structure and ground state.", "Tb is calculated as trivalent, with its 4f electrons held in the core, so their moment and levels are left out. Its PAW file is pslibrary's, regenerated with an added f projector that was set by agreement with VASP.", "Tb's filled 4f level can really lie above the anions' bands, and narrow the gap greatly.", "The gap in r²SCAN+rVV10 is usually too narrow, unless a real 4f level lies inside it."], "structure": {"cell": {"a": 6.518, "b": 8.478, "c": 14.454, "beta": 112.97}, "sites": [["K", "4e", 0.037, 0.1506, 0.3021], ["Tb", "4e", 0.3302, 0.2441, 0.5854], ["H", "4e", 0.0334, 0.0373, 0.92], ["H", "4e", 0.2679, 0.0341, 0.9159], ["C", "4e", 0.3659, 0.5337, 0.7327], ["C", "4e", 0.4118, 0.0382, 0.7794], ["S", "4e", 0.2632, 0.6656, 0.0274], ["O", "4e", 0.0541, 0.7431, 0.961], ["O", "4e", 0.1751, 0.0936, 0.9435], ["O", "4e", 0.2171, 0.0512, 0.1705], ["O", "4e", 0.2462, 0.006, 0.5027], ["O", "4e", 0.2636, 0.1284, 0.7236], ["O", "4e", 0.3003, 0.6878, 0.1334], ["O", "4e", 0.3479, 0.6088, 0.8036], ["O", "4e", 0.3943, 0.5533, 0.3449], ["O", "4e", 0.4504, 0.7365, 0.0083]], "relaxed_in": "r²SCAN+rVV10", "starting_structure": "a measured one from the Crystallography Open Database"}, "values": {"mean_charges_e": {"K": 0.89, "Tb": 2.34, "H": 0.64, "C": 1.76, "S": 4.11, "O": -1.35}, "charges_of_unlike_sites_e": {"O1": -1.44, "O2": -1.28, "O3": -1.29, "O4": -1.44, "O5": -1.28, "O6": -1.43, "O7": -1.28, "O8": -1.28, "O9": -1.44}, "mean_basin_volumes_Å3": {"K": 19.6, "Tb": 13.2, "H": 1.6, "C": 4.2, "S": 3.5, "O": 15.1}}, "ground_state": {"method": "r²SCAN+rVV10", "program": "our DFT code", "energy_above_hull_meV_per_atom": 15, "magnetic_order_without_4f_moments": "none"}, "run_times": {"this_property": ["Our DFT code, r²SCAN+rVV10 single point with Bader charges (64 atoms, 48 k-points): 59 s on 16 vCPUs (AMD EPYC)."]}}